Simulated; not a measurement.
{"formula": "Ba6Au2P", "space_group": "Pnnm", "property": "orbital make-up of the electronic states", "method": {"name": "r²SCAN, with Löwdin's projections of the states", "program": "our DFT code", "known_error": "In our tests on 61 crystals, our DFT code and VASP agreed within 0.05 eV on a centre and 1 point on a share nine times in ten, but another choice of orbitals often changes a share by 10 to 60% of itself, and typically moves a centre by 0.1 eV, or by 0.3 for an early metal's d and 0.7 for a metal's p."}, "notes": ["Our DFT code projects the states on free atoms' orbitals, made orthogonal by Löwdin's method, and our own script averages over energy, so counts and shares are approximate.", "A shell's centre is the mean energy of the middle 80% of its filled states, over all its element's atoms, and its marks are the means around their 10% and 90% points. Its count includes its share of the bonds, so a formally empty shell has one too.", "Energies are from the Fermi level, and states are counted down to −12 eV, or −17 for Ba 5p and P 3p. A shell may have gaps between its marks, so its centre is a mean and needn't be a level. Weight in a distant band can pull a mark far out, and the centre too.", "Densities of states are of both spins, and are converged to about 5%, except beside narrow peaks and in dips. Those at the Fermi level are averaged over about 0.1 eV, so beside a steep edge they take in its tail.", "The rest of the states lies in shells that aren't named, such as most elements' outer s, or in no orbital, as between the atoms. Most metals' empty p shells aren't projected on, so their neighbours' counts and shares take in part of that weight.", "The empty d shell of Ba is projected on for the shares, and not for the counts.", "The d shell of Ba is wide enough to take in part of the neighbours' states, so its weight at the Fermi level can be too high.", "These states are calculated without spin–orbit coupling, which would split Au 5d and Ba 5p."], "structure": {"cell": {"a": 7.745, "b": 8.203, "c": 13.889}, "sites": [["Ba", "4g", 0.224, 0.1733, 0], ["Ba", "8h", 0.2332, 0.6627, 0.1618], ["Au", "4e", 0, 0, 0.1762], ["P", "2c", 0, 0.5, 0]], "relaxed_in": "r²SCAN", "starting_structure": "a calculated one from the Alexandria database"}, "values": {"filled_shells": {"Ba 5p": {"electrons_per_atom": 6.0, "centre_eV": -14.5, "lower_mark_eV": -14.7, "upper_mark_eV": -14.4}, "Au 5d": {"electrons_per_atom": 9.9, "centre_eV": -4.75, "lower_mark_eV": -4.8, "upper_mark_eV": -4.7}, "P 3p": {"electrons_per_atom": 5.1, "centre_eV": -2.03, "lower_mark_eV": -2.3, "upper_mark_eV": -1.1}}, "states_at_the_fermi_level_per_eV_per_atom": 0.82, "mean_states_per_eV_per_atom_in_ranges_from_the_fermi_level": {"−1.5 to 0 eV": 0.52, "−0.3 to 0 eV": 0.8, "0 to 0.3 eV": 0.8, "0 to 1.5 eV": 1.32}, "shares_at_the_fermi_level_percent": {"Ba 5d": 65, "P 3p": 4, "Au 5d": 1, "the rest": 30}, "states_at_the_fermi_level_per_eV_per_atom_of_its_element": {"Ba 5d": 0.8, "Au 5d": 0.021, "P 3p": 0.3}}, "ground_state": {"method": "r²SCAN", "program": "our DFT code", "energy_above_hull_meV_per_atom": 41, "magnetic_order": "none"}, "notes_on_the_results": {"notes": ["Within 1.5 eV of the Fermi level the density of states, per eV and atom and averaged over about 0.1 eV, is highest (2.11) at +0.70 eV. It stays above half of that from +0.38 to +1.48 eV. Unaveraged, it is under 0.002, as in a gap or a very light band, from about −1.92 to −1.17 eV."]}, "run_times": {"this_property": ["Our DFT code, r²SCAN single point with density of states, 2 runs (18 atoms, 75 k-points, 360-point k-mesh for the density of states): 70 s to 2.0 min each on 16 vCPUs.", "Of these, the runs added for the analysis of the shells (methods run: r²SCAN) used 19 vCPU-minutes.", "Of these, the runs added for the analysis of the Fermi level (methods run: r²SCAN) used 33 vCPU-minutes.", "A calculation may also rest on runs that weren't added for it."]}}